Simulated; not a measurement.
{"formula": "K3Mn2Br5Cl2", "space_group": "I4/mmm", "property": "effective masses", "method": {"name": "r²SCAN+U+rVV10 without spin–orbit coupling or phonons, as the bare bands' conductivity masses, averaged over each edge's carriers at 300 K", "program": "The DFT code and BoltzTraP2 26.3.1"}, "notes": ["A carrier's mass is the harmonic mean over directions.", "The distance to the next band is the least at one k-point, among the states within 0.1 eV of the edge.", "The moments are held in their order, which a real crystal may have lost at 300 K. Another order, even of nearly the same energy, can halve or double a heavy mass.", "These masses can depend strongly on the U, and with the same U two codes differed by a quarter in one of our tests. Real carriers in such a crystal may hop as small polarons, which are left out.", "The remaining notes are on the crystal's structure and ground state.", "In our tests on five chlorides and bromides, the gap in r²SCAN with a U was up to 1.5 eV too narrow.", "r²SCAN+U+rVV10 can choose the wrong magnetic order, or give one to a crystal that really has none."], "caution": "Some of these results are doubtful; see the notes after them.", "values": {"electron_mass_mₑ": 0.48, "electron_masses_by_direction_mₑ": {"in the ab plane": 0.35, "along c": 1.8}, "electron_density_of_states_mass_mₑ": 0.54, "effective_density_of_conduction_states_at_300_K_per_cm3": 9.9e+18, "distance_to_the_next_conduction_band_of_its_spin_eV": 0.08, "hole_mass_mₑ": 5.5, "hole_masses_by_direction_mₑ": {"in the ab plane": 5.1, "along c": 6.7}, "hole_density_of_states_mass_mₑ": 7.1, "effective_density_of_valence_states_at_300_K_per_cm3": 4.8e+20, "distance_to_the_next_valence_band_of_its_spin_eV": 0.0}, "structure": {"cell": {"a": 5.301, "c": 25.763}, "sites": [["K", "2a", 0, 0, 0], ["K", "4e", 0, 0, 0.1823], ["Mn", "4e", 0, 0, 0.3946], ["Br", "2b", 0, 0, 0.5], ["Br", "8g", 0, 0.5, 0.0994], ["Cl", "4e", 0, 0, 0.2999]], "relaxed_in": "r²SCAN+U+rVV10 (U = 1.7 eV on Mn)", "starting_structure": "a calculated one from the Alexandria database"}, "ground_state": {"method": "r²SCAN+U+rVV10", "program": "dft", "energy_above_hull_meV_per_atom": 58, "magnetic_order": "antiferromagnetic"}, "notes_on_the_results": {"notes": ["The magnetic cell is twice as large as the crystal's primitive cell. That folds the bands, so the next band can be the same one, brought from another wavevector.", "The remaining notes are on the crystal's structure and ground state.", "In rougher runs, whose k-points may differ, another magnetic order lies only 1.7 meV per Mn above the one that is given, and has a gap in r²SCAN+U+rVV10 that is about 0.4 eV narrower."], "on_the_method": {"known_error": "We have no test on magnets or on bands as narrow as its holes', whose masses depend strongly on the functional and the U, and whose real carriers often hop as small polarons."}}, "run_times": {"this_property": ["r²SCAN+U+rVV10 single point with band energies, 6 runs (24 atoms, 75 k-points, spin-polarised): from 19 s (bands at 22 k-points) to 85 s (bands at 134 k-points) on 16 vCPUs, summing to 6.5 min.", "BoltzTraP2, band interpolation and Boltzmann transport (24 atoms, 26 bands, 536 irreducible k-points): 17 s on 4 vCPUs (AMD EPYC).", "Together these used 1.7 vCPU-hours."]}}